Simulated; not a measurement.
{"formula": "YNbO4", "space_group": "C2/c", "property": "point defect", "of": {"defect": "Nb on Y's site"}, "method": {"name": "DD-RSH-CAM supercell at one k-point, with the atoms held where r²SCAN left them after a search in PBEsol, and corrected for its size", "program": "VASP 6.6.1, with our DFT code for the band gap and the permittivities, and pydefect 0.10.1 for the correction", "known_error": "This sort of defect wasn't checked systematically, but donors' levels deeper than 0.1 eV were 0.4 eV from measured ones on average, and anion vacancies' 0.2 eV."}, "notes": ["Charges from +2 to −2 were calculated, in a supercell of 60 atoms whose images lie 9.8 Å apart. There, at one mean-value k-point, away from Γ, VASP relaxed 19 defect structures with PBEsol, and then, with r²SCAN, the best at each charge that the defect held. A relaxation stops, often at its first step in the second functional, once it is predicted to gain under 4 meV more in the first or 8 meV in the second, and that gain is counted. One that runs out of steps may have up to 50 meV left. The size correction (after Kumagai and Oba) uses a static permittivity of 13 to 30 by axis.", "Where Nb has a partly filled d or f shell, its levels are less sure, since its structures and spins are r²SCAN's, and a hybrid too can misplace such a shell.", "Each charge's spin was chosen in PBEsol, at a k-point that splits degenerate levels, so a higher one may be the true one. Places off the site weren't searched at a charge of +2, and so small an ion may lie lower at one. Only the nearest neighbours are listed, so longer bonds may be left out.", "The remaining notes are on the crystal's structure and ground state.", "In a wide-gap oxide of Ti, V, Nb, Ta, Mo or W, the gap in r²SCAN is typically 0 to 15% below the measured edge of absorption, by our tests."], "caution": "Some of these results are doubtful; see the notes after them.", "values": {"host_band_gap_eV": 6.39, "stable_charges": null, "transition_levels": [{"charges": "+2/+1", "above_valence_band_eV": 3.53, "below_conduction_band_eV": 2.86}, {"charges": "+1/0", "above_valence_band_eV": 4.7, "below_conduction_band_eV": 1.69}, {"charges": "0/-1", "above_valence_band_eV": 5.08, "below_conduction_band_eV": 1.32}, {"charges": "-1/-2", "above_valence_band_eV": null, "below_conduction_band_eV": null}]}, "structure": {"cell": {"a": 7.084, "b": 10.985, "c": 5.093, "beta": 131.81}, "sites": [["Y", "4e", 0, 0.1285, 0.25], ["Nb", "4e", 0, 0.6081, 0.25], ["O", "8f", 0.1604, 0.2896, 0.6617], ["O", "8f", 0.2469, 0.4675, 0.2017]], "relaxed_in": "r²SCAN", "starting_structure": "a measured one from the Crystallography Open Database"}, "ground_state": {"method": "r²SCAN", "program": "our DFT code", "energy_above_hull_meV_per_atom": 0, "magnetic_order": "none"}, "notes_on_the_results": {"notes": ["VASP then ran DD-RSH-CAM on five of the defect's structures and on the perfect cell, with the atoms held. Those are the states that were stable in r²SCAN or might become so, and the hybrid hasn't tested any other charge. The valence-band top is the perfect cell's highest level, moved by r²SCAN's step from its k-point to the true top, and the gap of 6.4 eV is DD-RSH-CAM's by our DFT code. DD-RSH-CAM's share of exact exchange falls from 100% at short range to 22% at long range, which is the inverse of the crystal's electronic permittivity, and is half way between at 0.3 Å. Where a band edge is made of d levels whose shell isn't full, DD-RSH-CAM's gap can be far too wide: by 1 to 3 eV in the monoxides from MnO to NiO (Liu et al., 2020, J. Phys.: Condens. Matter 32, 015502). In our tests it is 0.7 eV too wide in TiO₂, whose shell is empty, and in LiCoO₂, whose cobalt has no moment, it is 6.5 eV where HSE06 gives 4.2.", "The study in r²SCAN has these doubts. At a charge of −2, but for the move of the conduction-band bottom to HSE06's, electrons are bound hardly more deeply than in the perfect crystal, if at all, and may lie on the host. So that charge isn't counted. The charge −1 misses being stable by 0.34 eV. But its electron is taken to move with the conduction-band bottom from r²SCAN to HSE06, which adds 0.43 eV, while those at −2 aren't, in much the same structure. So it may be stable, and its energy and levels aren't settled. Whether a charge more negative than 0 is stable isn't known, since that turns on an energy that this method can't give. The hybrid ran only on its structures, so a level beside a charge of −2 isn't settled here either.", "As the Fermi level rises through the gap, the defect's charge seems to go from +2 to +1, then 0, then −1, then −2. (+2/+1) lies 3.53 eV above the valence-band top and 2.86 eV below the conduction-band bottom. (+1/0) lies 4.70 eV above the valence-band top and 1.69 eV below the conduction-band bottom. (0/−1) lies 5.08 eV above the valence-band top and 1.32 eV below the conduction-band bottom. (−1/−2) isn't settled, and came out 5.34 eV above the valence-band top and 1.05 eV below the conduction-band bottom.", "Counting from the valence-band top, the study from r²SCAN's energies, in HSE06's gap of 5.2 eV, has (+2/+1) at 3.22 eV; (+1/0) at 4.03 eV; (0/−2) at 4.70 eV. That puts (+2/+1) 2.01 eV, (+1/0) 1.21 eV and (0/−2) 0.54 eV below HSE06's conduction-band bottom. Not all of that study's levels are settled.", "At a charge of +2, it has 8 O at 2.05 to 2.29 Å, where Y had 8 O at 2.31 to 2.41 Å. At a charge of +1, with one unpaired electron and 92% of the atoms' spin on one Nb, it has 8 O at 2.17 to 2.27 Å, where Y had 8 O at 2.31 to 2.41 Å. At a charge of 0, with two unpaired electrons and 85% of the atoms' spin on one Nb, it has 8 O at 2.19 to 2.35 Å, where Y had 8 O at 2.31 to 2.41 Å. At a charge of −1, with one unpaired electron and 90% of the atoms' spin on two Nb, it has 8 O at 2.14 to 2.45 Å, where Y had 8 O at 2.31 to 2.41 Å. At a charge of −2, with two unpaired electrons and 92% of the atoms' spin on three Nb, it has 8 O at 2.12 to 2.56 Å, where Y had 8 O at 2.31 to 2.41 Å.", "At a charge of −1, DD-RSH-CAM leaves a force of 0.9 eV/Å, net of any in the perfect cell, on an atom, so that state might gain up to some tenths of an eV by relaxing.", "In the study in r²SCAN, the last electron at a charge of −1 is bound hardly more deeply, if at all, than one that traps itself in the perfect crystal, which gains 0.65 eV with its self-interaction avoided. So it may belong or pass to the host, and that charge may not be stable."]}, "run_times": {"this_property": ["Our DFT code, r²SCAN DFPT permittivity and Born charges with their ground state (12 atoms, 75 k-points): 52 s on 16 vCPUs (Intel Xeon).", "Our DFT code, RPA@r²SCAN dielectric matrix at one q-point with its ground state (12 atoms, 4 k-points, 1,326 empty bands, 150 eV screening cutoff): 18 s on 16 vCPUs (AMD EPYC).", "Our DFT code, DD-RSH-CAM single point (12 atoms, 45 k-points): 20 s on 16 vCPUs (AMD EPYC).", "Our DFT code, DD-RSH-CAM's screened stand-in single point with band energies (12 atoms, 45 k-points, bands at 6 k-points): 43 s on 16 vCPUs (AMD EPYC).", "Our DFT code, r²SCAN single point (12 atoms, 75 k-points): 4 s on 4 vCPUs (Intel Xeon).", "Our DFT code, HSE06 single point with band energies (12 atoms, 45 k-points, bands at 6 k-points): 35 s on 16 vCPUs (Intel Xeon).", "Our DFT code, r²SCAN single point with band energies (12 atoms, 128 k-points, bands at 4 k-points): 9 s on 4 vCPUs (Intel Xeon).", "Our DFT code, r²SCAN DFPT Γ-point phonons, permittivity and Born charges with their ground state (12 atoms, 75 k-points): 2.4 min on 16 vCPUs (Intel Xeon).", "pydefect, finite-size charge corrections, 21 runs: 2 to 3 s each on 4 vCPUs, summing to 46 s.", "Its runs, timed or not, include those on the perfect crystal, and the semilocal search for the defect's structures."]}}